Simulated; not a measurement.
{"formula": "Y2Te2Se", "space_group": "Ibam", "property": "refractive index and optical absorption", "method": {"name": "r²SCAN+rVV10 by independent particles, moved to HSE06's gap, without excitons, local fields, phonons or spin–orbit coupling", "program": "dft", "known_error": "In our tests on 54 crystals with direct gaps over 1.2 eV, it missed the refractive index measured below the gap by 3% on average, while Abbe numbers were about a quarter too high, and absorption near the edge was often only half the measured."}, "notes": ["Coordinates of k are in the reciprocal axes of the conventional cell."], "caution": "Some of these results are doubtful; see the notes after them.", "values": {"refractive_index_at_long_wavelengths": 2.88, "electronic_permittivity": 8.3, "refractive_index_at_589_nm": 3.33, "refractive_index_at_589_nm_by_polarisation": {"along a": 3.18, "along b": 3.42, "along c": 3.37}, "birefringence_at_long_wavelengths": 0.118, "birefringence_at_589_nm": 0.238, "abbe_number": null, "onset_of_direct_absorption_at_1_per_μm_eV": 1.49, "onset_above_band_gap_eV": 1.1, "onset_of_direct_absorption_at_10_per_μm_eV": 2.63, "direct_absorption_at_589_nm_per_μm": 2.7, "efficiency_of_an_ideal_solar_cell_0.5_μm_thick_by_direct_absorption_percent": 3.9}, "structure": {"cell": {"a": 8.115, "b": 11.53, "c": 6.517}, "sites": [["Y", "8j", 0.2433, 0.1024, 0], ["Te", "8j", 0.126, 0.3519, 0], ["Se", "4a", 0, 0, 0.25]], "relaxed_in": "r²SCAN+rVV10", "starting_structure": "a calculated one from the Alexandria database"}, "ground_state": {"method": "r²SCAN+rVV10", "program": "dft", "energy_above_hull_meV_per_atom": 88, "magnetic_order": "none"}, "notes_on_the_results": {"notes": ["Every transition is moved up by 0.39 eV, which makes the least direct gap 0.77 eV, as in HSE06. The band gap in HSE06 is 0.39 eV, and without phonons nothing is absorbed between the two.", "The transition across r²SCAN+rVV10's least direct gap, at the zone-boundary point k = (0, 1, 0), is forbidden or nearly so: its Kane energy 2|p|²/m is under 0.01 eV. The first transition at that point whose mean Kane energy is 1 eV or more lies 1.97 eV higher.", "Direct absorption that is under 1 per μm, but can still matter in a thick piece, begins at the least direct gap of 0.77 eV.", "Some polarisation reaches 1 per μm at 1.29 eV, and at 2.27 eV all of them do, a spread of 0.98 eV. By axis, it is first reached at 2.27 eV along a, 1.29 eV along b and 2.03 eV along c.", "Up to 8 eV, the mean ε₂, smoothed by 0.1 eV, has a peak of 12 at 4.6 eV.", "Light of 589 nm lies above the direct gap, so the index there is the real part of a complex one, which we haven't tested and which can change fast with the wavelength. The mean index rises by 0.3576 from 656 to 486 nm, for an Abbe number of 6.5, which doesn't count, since the crystal absorbs at or near those wavelengths.", "Sunlight (AM1.5G) offers 67.0 mA/cm² above the band gap of 0.39 eV, of which a film 500 nm thick on a mirror, with no reflection at its front, absorbs 31.3 by direct transitions. With only the radiative loss of a perfect absorber with that gap, a film's efficiency would be 3.9%. With so indirect a gap a real film also absorbs with a phonon's help, as silicon does, and could be far more efficient. That is as uncertain as the absorption near the edge.", "The shift exceeds the gap that it corrects, so the strength of the absorption near the edge is uncertain. If p, d or f levels of Te form a band edge, spin–orbit coupling mixes them, which can brighten a weak or forbidden transition, though not one that parity forbids, and can shrink the spread between polarisations.", "Spin–orbit coupling, which is left out, narrows the band gap by 0.08 eV, but hardly changes the least direct one.", "The onsets share the error of HSE06's gap. In our tests on 27 semiconductors to which it gave under 1 eV, HSE06 missed the measured gap by 0.2 eV on average.", "The remaining notes are on the crystal's structure and ground state.", "In r²SCAN+rVV10, a gap as narrow as this crystal's is often half the real one, or less."]}, "run_times": {"this_property": ["HSE06 single point with band energies, 2 runs (10 atoms, 48 k-points): 19 s (bands at 1 k-point) and 23 s (bands at 4 k-points) on 16 vCPUs (AMD EPYC).", "r²SCAN+rVV10 single point with independent-particle optics (10 atoms, 240 k-points, 60-point k-mesh for the optics, 144 bands, k·p interpolation between the k-points): 35 s on 16 vCPUs (AMD EPYC).", "r²SCAN+rVV10 single point with independent-particle optics (10 atoms, 240 k-points, 1 k-point for the optics, 34 empty bands): 18 s on 16 vCPUs (AMD EPYC).", "Together these used 25 vCPU-minutes."]}}